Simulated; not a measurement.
{"formula": "HfGe", "space_group": "Fm-3m", "property": "phonon-limited electrical resistivity", "method": {"name": "Harmonic phonons and their coupling to the electrons by linear response in r²SCAN, without spin–orbit coupling, and then the Boltzmann equation, whose result our own script scales to the converged plasma energy", "program": "dft", "known_error": "In our tests it gave 0.35 to 1.6 times the measured resistivities of 37 compounds, and typically 0.85 times."}, "notes": ["The mesh of phonons stands for a supercell 15 Å wide. The electrons' smearing of 0.4 eV, with which the phonons were calculated, can hide a weak charge-density wave. For the sums over the Fermi surface, the phonons and their coupling were interpolated onto a much denser mesh.", "The wire is a square one along an edge of the cubic cell, whose walls scatter every electron diffusely. Wires in other directions may differ: in our two tests on cubic metals, they gave up to 7% more in NiAl, and about twice as much in ReO₃.", "In our tests on 20 superconductors, λ in r²SCAN was typically 1.5 times the value inferred from experiment."], "caution": "Some of these results are doubtful; see the notes after them.", "values": {"resistivity_300K_microohm_cm": 24, "resistivity_rise_300K_percent_per_K": 0.36, "resistivity_77K_microohm_cm": 3.9, "resistivity_of_8nm_wire_along_best_of_three_axes_300K_microohm_cm": 52, "current_weighted_mean_free_path_300K_nm": 13, "drude_lifetime_300K_fs": 19, "electronic_thermal_conductivity_by_wiedemann_franz_300K_W_per_m_K": 30, "plasma_energy_eV": 3.3, "root_mean_square_fermi_speed_1e6_m_per_s": 0.62, "states_of_both_spins_at_fermi_level_per_eV_per_atom": 0.22, "electron_phonon_coupling_lambda": 0.22, "transport_electron_phonon_coupling": 0.23, "phonon_energy_below_which_half_of_the_transport_coupling_lies_meV": 13, "phonon_energy_below_which_half_of_the_resistivity_at_77K_lies_meV": 10}, "measured": ["Measured on HfGe (Pnma): resistivity 160 μΩ cm (polycrystal, 293 K, four-probe)."], "structure": {"cell": {"a": 5.417}, "sites": [["Hf", "4a", 0, 0, 0], ["Ge", "4b", 0.5, 0.5, 0.5]], "relaxed_in": "r²SCAN", "starting_structure": "a calculated one from the Open Quantum Materials Database"}, "ground_state": {"method": "r²SCAN", "program": "dft", "energy_above_hull_meV_per_atom": 6, "magnetic_order": "none"}, "notes_on_the_results": {"notes": ["A separate calculation in PBEsol, with spin–orbit coupling, gave 48 μΩ cm at 300 K, so either value may be well off.", "In μΩ cm, the resistivity is 1207 times the transport coupling, λ_tr, over the square of the plasma energy in eV, times 0.96 for how fully 300 K excites the phonons, and times 0.99 for the rest: the current favours the states that scatter least, and the bands change within kT of the Fermi level. The rise with temperature and the value at 77 K are by Ziman's formula, which at 77 K lay 10 to 80% above the full Boltzmann equation in our tests.", "The mean free path isn't scaled to the converged plasma energy, and its convergence with the mesh for the Fermi surface wasn't checked. With an eighth of the points on the mesh for the Fermi surface, the resistivity comes out within 1%, and the wire's differs by 1%. The full mesh's density of states is within 3% of the converged one. The phonons' own mesh wasn't refined."]}, "run_times": {"this_property": ["r²SCAN single point (2 atoms, 6×6×6 k-mesh): 3 s on 4 vCPUs (Intel Xeon 6975P-C).", "r²SCAN relaxation, 2 runs (2 atoms, 2 steps): 7 s (13×13×13 k-mesh) and 11 s (17×17×17 k-mesh) on 4 vCPUs (Intel Xeon).", "r²SCAN DFPT electron–phonon coupling with its ground state, Boltzmann resistivity and Eliashberg equations (2 atoms, 12×12×12 k-mesh, 4×4×4 q-mesh, 26×26×26 fine k- and q-mesh): 55 s on 16 vCPUs (AMD EPYC).", "Together these used 16 vCPU-minutes."]}}